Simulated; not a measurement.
{"formula": "RbPuNbO6", "space_group": "C2", "property": "refractive index and optical absorption", "method": {"name": "r²SCAN by independent particles, moved to HSE06's gap, without excitons, local fields, phonons or spin–orbit coupling", "program": "dft", "known_error": "We have no test on magnets, and in our tests on 54 other crystals with direct gaps over 1.2 eV, it missed the refractive index measured below the gap by 3% on average."}, "notes": ["Spin–orbit coupling, which is left out, splits a partly filled f shell, and may change the gap and this spectrum markedly.", "The onsets share the error of HSE06's gap. We have no test on such magnets, and in our tests on four magnetic dioxides of actinides HSE06 missed the measured gap by 0.3 eV on average.", "Coordinates of k are in the reciprocal axes of the conventional cell.", "The remaining notes are on the crystal's structure and ground state.", "A partly filled 5f shell has several states in r²SCAN, and a calculation can end in one that is up to 0.1 eV per atom above the lowest, with another gap and another ranking of the magnetic orders.", "r²SCAN puts the filled 5f levels of plutonium too high and the empty ones too low, so the real gap may be much wider than r²SCAN's, as it was by 1.5 to 2 eV in our tests of three dioxides.", "r²SCAN can choose the wrong magnetic order, or give one to a crystal that really has none."], "caution": "Some of these results are doubtful; see the notes after them.", "structure": {"cell": {"a": 5.298, "b": 10.488, "c": 6.115, "beta": 93.98}, "sites": [["Rb", "2a", 0, 0, 0], ["Pu", "2b", 0, 0.6854, 0.5], ["Nb", "2b", 0, 0.3797, 0.5], ["O", "4c", 0.1301, 0.504, 0.3284], ["O", "4c", 0.2129, 0.8195, 0.3201], ["O", "4c", 0.2158, 0.1958, 0.3152]], "relaxed_in": "r²SCAN", "starting_structure": "a calculated one from the Alexandria database"}, "values": {"refractive_index_at_long_wavelengths": 1.84, "electronic_permittivity": 3.38, "refractive_index_at_589_nm": 1.88, "refractive_index_at_589_nm_by_polarisation": {"at 17° from c": 1.75, "along b": 1.91, "at 21° from a": 1.98}, "birefringence_at_long_wavelengths": 0.222, "birefringence_at_589_nm": 0.237, "abbe_number": 25, "onset_of_direct_absorption_at_1_per_μm_eV": 3.31, "onset_above_band_gap_eV": 0.05, "onset_of_direct_absorption_at_10_per_μm_eV": 4.3, "direct_absorption_at_589_nm_per_μm": 0, "efficiency_of_an_ideal_solar_cell_0.5_μm_thick_by_direct_absorption_percent": 1.6}, "ground_state": {"method": "r²SCAN", "program": "dft", "energy_above_hull_meV_per_atom": 69, "magnetic_order": "ferromagnetic", "kind_of_order_is_decided_in_this_method": false}, "notes_on_the_results": {"notes": ["Every transition is moved up by 1.94 eV, which makes the least direct gap 3.26 eV, as in HSE06. That is also its band gap.", "The transition across r²SCAN's least direct gap, at a point near k = (0.6, 0, −0.41), is forbidden or nearly so: its Kane energy 2|p|²/m is under 0.01 eV. No transition at that point up to 3.0 eV higher has a mean Kane energy of 1 eV.", "Some polarisation reaches 1 per μm at 3.29 eV, and at 3.72 eV all of them do, a spread of 0.43 eV. The first polarisation lies along a and the last at 20° from c, 76° apart. In between, the strongest absorption falls back to 0.37 per μm, at 3.63 eV.", "Up to 10 eV, the mean ε₂, smoothed by 0.1 eV, has peaks of 0.22 at 3.7 eV, 1.3 at 4.4 eV, 1.9 at 6.3 eV and 4.6 at 8.5 eV.", "The shift exceeds the gap that it corrects, so the strength of the absorption near the edge is uncertain. Where that absorption is strong, the index is uncertain too, even at long wavelengths. In a magnet one shift for all transitions is crude, and those within an ion's own shell, which colour many such crystals, are missing. With Pu, spin–orbit coupling could lower the edge by anything from almost nothing to about 1.2 eV, and no value from this spectrum is corrected for that. If p, d or f levels of Pu form a band edge, spin–orbit coupling mixes them, which can brighten a weak or forbidden transition, though not one that parity forbids, and can shrink the spread between polarisations. r²SCAN misplaces the f levels of Pu, so the transitions from or to them are unreliable.", "The remaining notes are on the crystal's structure and ground state.", "The ground state's moments on plutonium are the spins alone, without the orbital moments that spin–orbit coupling brings. The real moments on plutonium, and their order, may be quite different, or they may vanish.", "The magnetic order is undecided, since the lowest states are too close to rank with confidence."]}, "run_times": {"this_property": ["HSE06 single point with band energies, 2 runs (9 atoms, 45 k-points, bands at 13 k-points, spin-polarised): 2.2 to 3.1 min each on 16 vCPUs.", "PBEsol+U single point, 2 runs (9 atoms, 3×3×3 k-mesh, spin-polarised): 16 to 18 s each on 4 vCPUs (Intel Xeon).", "PBEsol+U search for the lowest filling of the orbitals (9 atoms, 3×3×3 k-mesh, spin-polarised, light settings): 53 s on 4 vCPUs (Intel Xeon).", "r²SCAN single point with independent-particle optics, 2 runs (9 atoms, 240 k-points, spin-polarised): 42 s (1 k-point for the optics, 30 empty bands) and 2.2 min (51 empty bands, k·p interpolation between the k-points) on 16 vCPUs (Intel Xeon).", "Together these used 2.3 vCPU-hours."]}}